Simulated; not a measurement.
{"formula": "KScSe2", "space_group": "R-3m", "property": "band gap", "method": {"name": "HSE06, without phonons or spin–orbit coupling, but for the values that name the coupling", "program": "dft", "known_error": "In our tests on 150 semiconductors to which it gave 1 to 4 eV, HSE06 missed the measured gap by 0.3 eV on average, and was up to about 1 eV too narrow in ionic ones."}, "notes": ["The change that spin–orbit coupling makes to the gap is from HSE06 made self-consistent with it.", "In our tests on 16 gaps under 4 eV, HSE06 with the coupling was 0.2 eV narrower than measured on average, and it can be 1 eV narrower in an ionic crystal.", "Coordinates of k are in the reciprocal axes of the conventional cell."], "values": {"band_gap_eV": 2.29, "gap_type": "indirect", "valence_top_at": "Γ", "conduction_bottom_at": "zone-boundary point k = (0, 0.5, 1)", "least_direct_gap_eV": 3.1, "least_direct_gap_at": "Γ", "band_gap_with_spin_orbit_eV": 2.13, "least_direct_gap_with_spin_orbit_eV": 2.94}, "structure": {"cell": {"a": 3.975, "c": 22.521}, "sites": [["K", "3a", 0, 0, 0], ["Sc", "3b", 0, 0, 0.5], ["Se", "6c", 0, 0, 0.2325]], "relaxed_in": "r²SCAN+rVV10", "starting_structure": "a calculated one, made by putting other elements into a structure from the Materials Project or the Crystallography Open Database and relaxing it with the learned potential PET-OMat"}, "ground_state": {"method": "r²SCAN+rVV10", "program": "dft", "energy_above_hull_meV_per_atom": 0, "band_gap_eV": 1.7, "magnetic_order": "none"}, "run_times": {"this_property": ["HSE06 single point with band energies (4 atoms, 100 k-points, bands at 3 k-points): 11 s on 16 vCPUs (AMD EPYC).", "r²SCAN+SOC single point with band energies (4 atoms, 64 k-points, with a search for the band edges over many further k-points): 6 s on 16 vCPUs (AMD EPYC).", "HSE06+SOC single point (4 atoms, 100 k-points): 40 s on 16 vCPUs (AMD EPYC).", "r²SCAN single point, 2 runs (4 atoms): 4 s (100 k-points) and 4 s (400 k-points) on 4 vCPUs (AMD EPYC).", "r²SCAN single point with band energies, 2 runs (4 atoms, 100 k-points): 4 s (bands at 80 k-points) and 4 s (bands at 26 k-points) on 4 vCPUs (AMD EPYC).", "Together these used 16 vCPU-minutes."]}}